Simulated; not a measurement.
{"formula": "CaAl2Te4", "space_group": "I422", "property": "refractive index and optical absorption", "method": {"name": "r²SCAN+rVV10 by independent particles, moved to HSE06's gap, without excitons, local fields, phonons or spin–orbit coupling", "program": "dft", "known_error": "In our tests on 54 crystals with direct gaps over 1.2 eV, it missed the refractive index measured below the gap by 3% on average, while Abbe numbers were about a quarter too high, and absorption near the edge was often only half the measured."}, "notes": ["If p, d or f levels of Te form a band edge, spin–orbit coupling mixes them, which can brighten a weak or forbidden transition, though not one that parity forbids.", "The onsets share the error of HSE06's gap. In our tests on 150 semiconductors to which it gave 1 to 4 eV, HSE06 missed the measured gap by 0.3 eV on average, and was up to about 1 eV too narrow in ionic ones.", "Coordinates of k are in the reciprocal axes of the conventional cell.", "The remaining notes are on the crystal's structure and ground state.", "The gap in r²SCAN+rVV10 is typically 20 to 30% too narrow, by our tests.", "With spin–orbit coupling a gap in r²SCAN+rVV10 is usually too narrow, so it needn't be nearer the real one than the gap without."], "structure": {"cell": {"a": 8.105, "c": 6.676}, "sites": [["Ca", "2a", 0, 0, 0], ["Al", "4c", 0, 0.5, 0], ["Te", "8j", 0.177, 0.677, 0.25]], "relaxed_in": "r²SCAN+rVV10", "starting_structure": "a calculated one from the Alexandria database"}, "values": {"refractive_index_at_long_wavelengths": 2.71, "electronic_permittivity": 7.36, "refractive_index_at_589_nm": 2.97, "refractive_index_at_589_nm_by_polarisation": {"across c": 2.87, "along c": 3.15}, "birefringence_at_long_wavelengths": 0.212, "birefringence_at_589_nm": 0.279, "abbe_number": null, "onset_of_direct_absorption_at_1_per_μm_eV": 2.95, "onset_above_band_gap_eV": 0.89, "onset_of_direct_absorption_at_10_per_μm_eV": 3.2, "direct_absorption_at_589_nm_per_μm": 0, "efficiency_of_an_ideal_solar_cell_0.5_μm_thick_by_direct_absorption_percent": 4.4}, "ground_state": {"method": "r²SCAN+rVV10", "program": "dft", "energy_above_hull_meV_per_atom": 27, "magnetic_order": "none"}, "notes_on_the_results": {"notes": ["Every transition is moved up by 0.35 eV, which makes the least direct gap 2.17 eV, as in HSE06. The band gap in HSE06 is 2.06 eV, and without phonons nothing is absorbed between the two.", "The transition across r²SCAN+rVV10's least direct gap, at the zone-boundary point k = (1, 0, 0), is forbidden or nearly so: its Kane energy 2|p|²/m is under 0.01 eV. The first transition at that point whose mean Kane energy is 1 eV or more lies 1.43 eV higher.", "Direct absorption that is under 1 per μm, but can still matter in a thick piece, begins at the least direct gap of 2.17 eV.", "The polarisations' onsets lie close together: their spread, from where one reaches 1 per μm to where all do, is 0.01 eV.", "Up to 9 eV, the mean ε₂, smoothed by 0.1 eV, has a peak of 17 at 4.5 eV.", "The mean index rises by 0.2436 from 656 to 486 nm, for an Abbe number of 8.1, which doesn't count, since the crystal absorbs at or near those wavelengths.", "Sunlight (AM1.5G) offers 13.3 mA/cm² above the band gap of 2.06 eV, of which a film 500 nm thick on a mirror, with no reflection at its front, absorbs 2.8 by direct transitions. With only the radiative loss of a perfect absorber with that gap, a film's efficiency would be 4.4%.", "Spin–orbit coupling, which is left out, narrows the band gap by 0.20 eV, but hardly changes the least direct one.", "The remaining notes are on the crystal's structure and ground state.", "Another structure of this formula, one built by analogy with a form of BaAl₂Te₄, in space group P4/nbm, lies 19 meV per atom below the crystal."]}, "run_times": {"this_property": ["HSE06 single point with band energies (7 atoms, 45 k-points, bands at 5 k-points): 19 s on 16 vCPUs (AMD EPYC).", "r²SCAN+rVV10 single point with independent-particle optics (7 atoms, 5×5×5 k-mesh, 84 bands, k·p interpolation between the k-points): 35 s on 4 vCPUs (AMD EPYC).", "r²SCAN+rVV10 single point with independent-particle optics (7 atoms, 5×5×5 k-mesh, 1 k-point for the optics, 20 empty bands): 19 s on 4 vCPUs (AMD EPYC).", "Together these used 8.7 vCPU-minutes."]}}